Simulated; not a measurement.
{"formula": "C14H18N12O8Zn", "space_group": "P-1", "property": "electric field gradients and quadrupole couplings", "method": {"name": "r²SCAN+rVV10", "program": "dft", "known_error": "In our tests on 74 crystals, 83 quadrupole couplings of various elements lay typically 10% from the measured ones, and within 25% four times in five, though small ones can be far off."}, "notes": ["The gradients are for atoms at rest. Vzz is the tensor's principal value of largest size. A coupling is the size of eQVzz/h, for the isotope's tabulated quadrupole moment Q (Stone, IAEA, INDC(NDS)-0833, 2021). A site's number counts its element's sites in the structure's order.", "Our tests had no ²H, and no ¹⁴N in a molecule. Where water or a CH₃, NH₃ or NH₄ group turns, a measured coupling is an average, and can be far smaller.", "The remaining notes are on the crystal's structure and ground state.", "The gap in r²SCAN+rVV10 is typically 20 to 30% too narrow, by our tests."], "caution": "Some of these results are doubtful; see the notes after them.", "structure": {"cell": {"a": 7.352, "b": 8.437, "c": 8.569, "alpha": 74.46, "beta": 84.52, "gamma": 88.32}, "sites": [["Zn", "1a", 0, 0, 0], ["C", "2i", 0.0169, 0.8627, 0.3723], ["C", "2i", 0.0646, 0.7583, 0.5178], ["C", "2i", 0.1739, 0.6992, 0.2327], ["C", "2i", 0.2152, 0.5924, 0.3802], ["C", "2i", 0.3089, 0.4376, 0.3836], ["C", "2i", 0.3311, 0.8564, 0.842], ["C", "2i", 0.4692, 0.117, 0.2256], ["O", "2i", 0.0867, 0.1989, 0.0714], ["O", "2i", 0.2541, 0.7259, 0.842], ["O", "2i", 0.2628, 0.973, 0.8944], ["O", "2i", 0.3218, 0.3835, 0.8535], ["N", "2i", 0.0736, 0.8336, 0.2299], ["N", "2i", 0.1627, 0.6225, 0.5229], ["N", "2i", 0.3333, 0.376, 0.2553], ["N", "2i", 0.3679, 0.3333, 0.5184], ["N", "2i", 0.4072, 0.2319, 0.3181], ["N", "2i", 0.4312, 0.2036, 0.4748], ["H", "2i", 0.0705, 0.0311, 0.6314], ["H", "2i", -0.0274, 0.2559, 0.0949], ["H", "2i", 0.019, 0.7817, 0.6338], ["H", "2i", 0.1686, 0.2766, 0.987], ["H", "2i", 0.2203, 0.6739, 0.118], ["H", "2i", 0.3251, 0.3693, 0.7441], ["H", "2i", 0.384, 0.1326, 0.1253], ["H", "2i", 0.3101, 0.5014, 0.8407], ["H", "2i", 0.4538, -0.0065, 0.3064]], "relaxed_in": "r²SCAN+rVV10", "starting_structure": "a measured one from the Crystallography Open Database"}, "values": {"sites": {"Zn": {"Vzz_1e21_V_per_m2": -2.18, "asymmetry": 0.28, "isotope": "67Zn", "quadrupole_coupling_size_MHz": 6.44, "highest_NQR_line_MHz": 1.9}, "C1": {"Vzz_1e21_V_per_m2": 2.9, "asymmetry": 0.73}, "C2": {"Vzz_1e21_V_per_m2": 3.12, "asymmetry": 0.6}, "C3": {"Vzz_1e21_V_per_m2": 3.24, "asymmetry": 0.74}, "C4": {"Vzz_1e21_V_per_m2": 2.4, "asymmetry": 0.49}, "C5": {"Vzz_1e21_V_per_m2": -1.6, "asymmetry": 0.42}, "C6": {"Vzz_1e21_V_per_m2": 3.67, "asymmetry": 0.19}, "C7": {"Vzz_1e21_V_per_m2": 4.21, "asymmetry": 0.3}, "O1": {"Vzz_1e21_V_per_m2": -11.3, "asymmetry": 0.81, "isotope": "17O", "quadrupole_coupling_size_MHz": 7.01, "highest_NQR_line_MHz": 1.91}, "O2": {"Vzz_1e21_V_per_m2": -12.4, "asymmetry": 0.56, "isotope": "17O", "quadrupole_coupling_size_MHz": 7.65, "highest_NQR_line_MHz": 2.18}, "O3": {"Vzz_1e21_V_per_m2": -11.6, "asymmetry": 0.79, "isotope": "17O", "quadrupole_coupling_size_MHz": 7.19, "highest_NQR_line_MHz": 1.97}, "O4": {"Vzz_1e21_V_per_m2": -13.7, "asymmetry": 0.82, "isotope": "17O", "quadrupole_coupling_size_MHz": 8.5, "highest_NQR_line_MHz": 2.32}, "N1": {"Vzz_1e21_V_per_m2": -8.47, "asymmetry": 0.44, "Vzz_axis": "at 59° to its shortest bond (to C)", "isotope": "14N", "quadrupole_coupling_size_MHz": 4.19, "highest_NQR_line_MHz": 3.61}, "N2": {"Vzz_1e21_V_per_m2": -10.7, "asymmetry": 0.44, "Vzz_axis": "at 57° to its shortest bond (to C)", "isotope": "14N", "quadrupole_coupling_size_MHz": 5.28, "highest_NQR_line_MHz": 4.54}, "N3": {"Vzz_1e21_V_per_m2": -9.4, "asymmetry": 0.42, "Vzz_axis": "at 67° to its shortest bond (to N)", "isotope": "14N", "quadrupole_coupling_size_MHz": 4.65, "highest_NQR_line_MHz": 3.98}, "N4": {"Vzz_1e21_V_per_m2": -8.86, "asymmetry": 0.3, "Vzz_axis": "along c", "isotope": "14N", "quadrupole_coupling_size_MHz": 4.38, "highest_NQR_line_MHz": 3.62}, "N5": {"Vzz_1e21_V_per_m2": -5.2, "asymmetry": 0.87, "Vzz_axis": "at 89° to its shortest bond (to N)", "isotope": "14N", "quadrupole_coupling_size_MHz": 2.57, "highest_NQR_line_MHz": 2.49}, "N6": {"Vzz_1e21_V_per_m2": -8.92, "asymmetry": 0.6, "Vzz_axis": "at 47° to its shortest bond (to N)", "isotope": "14N", "quadrupole_coupling_size_MHz": 4.41, "highest_NQR_line_MHz": 3.97}, "H1": {"Vzz_1e21_V_per_m2": 2.84, "asymmetry": 0.07, "isotope": "2H", "quadrupole_coupling_size_MHz": 0.197, "highest_NQR_line_MHz": 0.151}, "H2": {"Vzz_1e21_V_per_m2": 3.17, "asymmetry": 0.09, "isotope": "2H", "quadrupole_coupling_size_MHz": 0.219, "highest_NQR_line_MHz": 0.169}, "H3": {"Vzz_1e21_V_per_m2": 2.76, "asymmetry": 0.07, "isotope": "2H", "quadrupole_coupling_size_MHz": 0.191, "highest_NQR_line_MHz": 0.146}, "H4": {"Vzz_1e21_V_per_m2": 2.63, "asymmetry": 0.13, "isotope": "2H", "quadrupole_coupling_size_MHz": 0.182, "highest_NQR_line_MHz": 0.142}, "H5": {"Vzz_1e21_V_per_m2": 2.7, "asymmetry": 0.07, "isotope": "2H", "quadrupole_coupling_size_MHz": 0.186, "highest_NQR_line_MHz": 0.143}, "H6": {"Vzz_1e21_V_per_m2": 3.75, "asymmetry": 0.11, "isotope": "2H", "quadrupole_coupling_size_MHz": 0.259, "highest_NQR_line_MHz": 0.202}, "H7": {"Vzz_1e21_V_per_m2": 2.68, "asymmetry": 0.08, "isotope": "2H", "quadrupole_coupling_size_MHz": 0.185, "highest_NQR_line_MHz": 0.143}, "H8": {"Vzz_1e21_V_per_m2": 3.78, "asymmetry": 0.11, "isotope": "2H", "quadrupole_coupling_size_MHz": 0.261, "highest_NQR_line_MHz": 0.203}, "H9": {"Vzz_1e21_V_per_m2": 2.67, "asymmetry": 0.09, "isotope": "2H", "quadrupole_coupling_size_MHz": 0.184, "highest_NQR_line_MHz": 0.143}}}, "ground_state": {"method": "r²SCAN+rVV10", "program": "dft", "energy_above_hull_meV_per_atom": 236, "magnetic_order": "none"}, "notes_on_the_results": {"notes": ["By Löwdin's projections, N2's p orbital along the axis of Vzz holds 1.62 electrons, and the two across it 1.11 each on average; N3's p orbital along the axis of Vzz holds 1.54 electrons, and the two across it 1.09 each on average; N6's p orbital along the axis of Vzz holds 1.47 electrons, and the two across it 1.06 each on average. These counts move charge from anions to cations, so they compare only between sites with like neighbours, and to about 0.03 electron. In our tests such counts followed large changes of a gradient, but not always those of about 10%.", "Where the asymmetry is near 1, Vzz's sign and axis say little.", "The remaining notes are on the crystal's structure and ground state.", "Its volume ends 8% smaller and its cell's c ends 6% shorter than in the measured structure from which it began. The calculation leaves out thermal and zero-point expansion."]}, "run_times": {"this_property": ["r²SCAN+rVV10 single point with electric field gradients (53 atoms, 90 k-points): 29 s on 16 vCPUs (AMD EPYC).", "r²SCAN+rVV10 single point (53 atoms, 90 k-points): 43 s on 16 vCPUs (AMD EPYC).", "Together these used 19 vCPU-minutes."]}}